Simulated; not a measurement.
{"material": "amorphous SiO₂/largely crystalline HfO₂ with an oxide layer of 50% Cs and 50% Nb", "family": "dipole layers between amorphous silica and largely crystalline hafnia", "design": {"dopant": "Cs", "codopant": "Nb", "share": 50}, "added_cations_1e14_per_cm2": {"Cs": 3.63, "Nb": 3.63}, "method": "Learned potentials made this structure. NEP89 quenched the two films, and PET-MAD relaxed them, and then, with every mass set to 25 u, melted the middle of the stack at 5000 K, held it at 3200 K for 4.5 ps, cooled it to 1400 K in 9 ps and then to 100 K, and relaxed it. r²SCAN at 500 eV (PAW, Γ point, dipole correction) then relaxed it for up to 12 steps, towards 0.12 eV/Å. Atoms tagged 0 stayed where the potentials put them, and those tagged 2 moved as one body. The undoped stacks' and crystalline oxides' values were calculated beforehand in the DFT code, with the same PAW files. A threshold shift is the vacuum step of a blank, which is the same stack with a layer of HfO₂, less this stack's.", "check_against_measurements": "This method missed its check: for six elements, differences between mean shifts were 0.32 V off, where 0.25 was allowed and predicting no change gives 0.44. That supports a large change's direction, and not its size. The other quantities are unchecked. No measured shift was compared for Cs. No measured shift was compared for Nb.", "limits": "There is no silicon channel, gate metal or fixed charge, and the layer was put at the interface by hand. The potentials have no explicit long-range electrostatics. PET-MAD's energies favour large dipoles more than r²SCAN's do, so it probably exaggerates differences between layers. The slab's free faces can set its gap. The melt's height is fixed by an assumed volume for each oxide, which the added thickness mostly repeats.", "note": "This is one small glass. Its step scatters from glass to glass by 0.6 to 1.2 V, depending on the layer, so only the mean of many is a prediction. A state's shares are as the DFT code divides it among the atoms, and another division would give other shares.", "zero_of_the_shifts": "The blank only adds HfO₂ to HfO₂, which should shift nothing, yet its vacuum step lies 0.26 ± 0.05 V from that of the stack with no layer, for an unknown cause. So the zero of these shifts is unsure by about that much, and those from the blank were mostly more negative than the measured ones.", "threshold_shift_of_all_cells_V": {"mean": -1.12, "standard_error": 0.103, "cells": 126, "mean_from_the_stack_with_no_layer": -0.86}, "r2SCAN": {"vacuum_step_hafnia_less_silica_eV": -1.764, "slab_gap_eV": 2.747, "highest_filled_state_shares": {"O": 0.95, "Si": 0.05, "Hf": 0.0, "Cs": 0.0, "Nb": 0.0}, "lowest_empty_state_shares": {"O": 0.31, "Si": 0.01, "Hf": 0.07, "Cs": 0.0, "Nb": 0.61}, "threshold_shift_V": 0.498, "largest_force_left_eV_per_angstrom": 0.571, "dopants": {"Cs": {"effective_coordination_number": 6.88, "oxygen_bond_angstrom": 3.15, "share_of_its_oxygens_on_Si": 0.54, "share_of_its_oxygens_on_Hf": 0.5}, "Nb": {"effective_coordination_number": 5.02, "oxygen_bond_angstrom": 1.958, "share_of_its_oxygens_on_Si": 0.29, "share_of_its_oxygens_on_Hf": 0.67}}, "Si_O_Si_bridges": 44, "oxygens_on_one_Si": 9, "O_O_bonds": 0}, "structure_from_the_learned_potentials": {"cell_angstrom": [10.5, 10.5, 30.0], "elements": "O O Si O O O O O O Si Si O Si Si Si O O O Si O O O Si O O O Si Si O O Si O O O Si O Si O O Si O O O O O Si O Si O Si Si O O Si Si Si O O O O O Si O O O O Si Si O O O O Hf O O Hf Hf O O Hf O O O Hf O O O O O O O O O Hf O O O Hf Hf O O Hf O Hf O O Hf O Hf O Hf O O O Hf O Hf Hf O O O O O Hf Hf O Hf Hf Hf Hf O O O O O O Hf O O O O Hf O O O O Cs O Nb Cs O Nb Nb O O O O Cs O Cs O O O Nb", "tags": "01111011100000101111101111100001011011100010001001100011011011101101010121122121111122211211222211222111122221212111122222112112111111221122222211111111111111111111", "positions_angstrom": [[4.499, 5.243, 7.998], [2.109, 2.315, 9.307], [4.558, 5.44, 13.625], [1.813, 3.805, 11.236], [0.118, 7.22, 12.712], [5.368, 9.921, 7.827], [3.595, 7.182, 16.619], [8.22, 8.409, 9.54], [8.591, 6.223, 10.961], [0.792, 3.009, 8.648], [7.914, 2.068, 6.374], [8.447, 5.785, 8.507], [2.76, 0.124, 5.633], [0.438, 2.083, 5.863], [7.852, 6.793, 9.62], [2.792, 8.955, 5.22], [5.954, 5.039, 12.933], [8.559, 8.524, 12.099], [9.032, 6.932, 12.372], [6.24, 6.593, 9.607], [0.146, 8.576, 10.474], [0.823, 3.657, 5.478], [3.421, 9.744, 11.274], [5.962, 1.258, 9.817], [9.146, 0.336, 10.743], [6.46, 2.704, 11.942], [2.407, 2.237, 10.902], [3.788, 9.513, 8.021], [1.086, 4.467, 7.929], [6.609, 2.054, 5.368], [2.963, 7.455, 6.051], [2.274, 8.765, 11.922], [4.731, 3.863, 5.743], [2.579, 1.027, 18.896], [5.194, 5.338, 9.462], [4.02, 1.155, 5.215], [2.696, 5.137, 11.362], [8.531, 5.812, 13.412], [4.71, 9.373, 12.288], [8.201, 5.135, 7.05], [9.337, 1.757, 5.62], [6.716, 5.608, 6.481], [9.034, 2.811, 12.043], [8.079, 3.522, 7.078], [2.84, 0.066, 7.252], [6.01, 0.874, 8.243], [4.01, 5.538, 10.506], [5.057, 2.26, 5.901], [9.622, 5.495, 6.28], [9.872, 1.906, 10.977], [5.567, 2.667, 10.606], [3.342, 8.028, 7.528], [1.396, 0.926, 5.173], [5.08, 5.308, 6.468], [1.106, 7.742, 11.502], [6.706, 8.332, 16.111], [7.493, 1.018, 7.564], [3.064, 0.775, 11.528], [6.029, 3.967, 9.718], [1.676, 6.366, 6.068], [1.72, 6.376, 10.952], [4.688, 8.586, 13.733], [9.979, 2.784, 9.591], [4.261, 6.503, 5.67], [3.602, 9.485, 9.674], [6.406, 6.741, 16.436], [0.707, 5.04, 6.417], [9.147, 9.192, 10.668], [0.707, 1.94, 7.445], [0.856, 1.59, 11.51], [5.08, 1.998, 7.514], [6.092, 8.694, 14.582], [9.035, 4.855, 23.288], [5.424, 7.757, 20.712], [9.003, 10.363, 21.207], [3.783, 2.268, 24.393], [7.283, 2.269, 24.395], [5.511, 10.413, 21.129], [5.532, 6.217, 24.768], [1.783, 9.368, 19.254], [2.046, 10.385, 21.103], [5.051, 1.041, 18.947], [7.313, 8.011, 19.143], [9.009, 9.13, 19.56], [0.279, 8.991, 23.012], [9.036, 3.413, 24.817], [3.783, 8.991, 23.009], [3.763, 8.991, 18.78], [8.993, 2.423, 21.06], [3.787, 6.269, 22.81], [7.638, 3.272, 14.456], [4.47, 4.859, 15.133], [7.277, 8.99, 23.01], [9.028, 10.103, 23.295], [7.281, 6.271, 22.81], [9.028, 0.969, 24.768], [2.076, 5.197, 20.998], [0.338, 6.598, 20.624], [5.531, 10.107, 23.298], [7.287, 3.74, 23.002], [2.032, 3.41, 24.811], [0.229, 1.296, 20.711], [0.178, 7.991, 19.065], [4.872, 5.622, 16.887], [9.042, 5.172, 21.188], [0.283, 6.271, 22.808], [5.536, 4.857, 23.286], [5.532, 0.972, 24.774], [0.28, 7.514, 24.398], [9.038, 7.652, 20.975], [3.781, 7.515, 24.398], [3.554, 9.239, 14.708], [9.027, 8.659, 24.822], [4.34, 5.658, 18.937], [8.997, 3.914, 19.671], [2.148, 7.703, 20.545], [7.231, 6.641, 20.683], [0.281, 2.268, 24.392], [2.031, 6.215, 24.764], [3.785, 3.739, 23.0], [2.031, 0.968, 24.765], [0.279, 1.02, 22.809], [5.538, 5.178, 21.146], [7.248, 1.288, 20.728], [7.278, 7.515, 24.399], [0.181, 5.201, 19.154], [1.767, 3.78, 19.404], [2.031, 10.102, 23.293], [5.715, 9.352, 19.288], [3.806, 6.55, 20.679], [1.831, 9.341, 17.129], [0.066, 2.703, 19.128], [1.875, 2.473, 20.997], [0.04, 10.499, 19.173], [3.789, 1.02, 22.811], [2.031, 8.658, 24.821], [3.743, 1.376, 20.703], [2.461, 3.375, 17.499], [7.278, 1.021, 22.812], [0.283, 3.74, 22.998], [5.528, 8.662, 24.827], [2.035, 4.854, 23.286], [9.032, 6.217, 24.766], [5.534, 3.415, 24.813], [3.189, 4.98, 12.906], [4.018, 2.835, 10.926], [10.295, 6.834, 16.076], [3.845, 0.784, 16.386], [5.683, 3.877, 19.591], [1.799, 1.489, 14.337], [7.318, 2.771, 19.215], [7.619, 4.012, 12.895], [3.56, 9.04, 16.636], [5.636, 2.552, 21.061], [7.472, 0.004, 19.177], [5.279, 3.594, 17.623], [5.631, 9.169, 17.109], [7.326, 0.376, 13.199], [4.407, 7.044, 13.539], [7.706, 1.369, 16.679], [3.797, 3.228, 19.696], [7.273, 5.195, 19.246], [8.174, 8.856, 16.291], [3.803, 2.004, 17.724]]}, "structure_after_r2SCAN": {"cell_angstrom": [10.5, 10.5, 30.0], "elements": "O O Si O O O O O O Si Si O Si Si Si O O O Si O O O Si O O O Si Si O O Si O O O Si O Si O O Si O O O O O Si O Si O Si Si O O Si Si Si O O O O O Si O O O O Si Si O O O O Hf O O Hf Hf O O Hf O O O Hf O O O O O O O O O Hf O O O Hf Hf O O Hf O Hf O O Hf O Hf O Hf O O O Hf O Hf Hf O O O O O Hf Hf O Hf Hf Hf Hf O O O O O O Hf O O O O Hf O O O O Cs O Nb Cs O Nb Nb O O O O Cs O Cs O O O Nb", "tags": "01111011100000101111101111100001011011100010001001100011011011101101010121122121111122211211222211222111122221212111122222112112111111221122222211111111111111111111", "positions_angstrom": [[4.499, 5.243, 7.998], [2.059, 2.472, 9.458], [4.414, 5.951, 13.729], [1.982, 3.932, 11.533], [0.108, 7.187, 12.59], [5.368, 9.921, 7.827], [2.745, 7.985, 16.62], [8.198, 8.451, 9.545], [8.51, 6.262, 10.96], [0.792, 3.009, 8.648], [7.914, 2.068, 6.374], [8.447, 5.785, 8.507], [2.76, 0.124, 5.633], [0.438, 2.083, 5.863], [7.831, 6.824, 9.589], [2.792, 8.955, 5.22], [5.735, 5.184, 13.159], [8.565, 8.608, 12.097], [8.995, 7.001, 12.333], [6.227, 6.581, 9.573], [0.124, 8.72, 10.459], [0.823, 3.657, 5.478], [3.351, 9.789, 11.259], [5.982, 1.27, 9.826], [9.114, 0.451, 10.764], [6.387, 2.706, 12.08], [2.324, 2.308, 11.063], [3.788, 9.513, 8.021], [1.086, 4.467, 7.929], [6.609, 2.054, 5.368], [2.963, 7.455, 6.051], [2.335, 8.637, 11.863], [4.731, 3.863, 5.743], [1.598, 1.974, 18.81], [5.187, 5.319, 9.458], [4.02, 1.155, 5.215], [2.658, 5.372, 11.333], [8.419, 5.98, 13.42], [4.636, 9.682, 12.332], [8.201, 5.135, 7.05], [9.337, 1.757, 5.62], [6.716, 5.608, 6.481], [8.904, 3.074, 11.936], [8.079, 3.522, 7.078], [2.84, 0.066, 7.252], [6.01, 0.874, 8.243], [3.992, 5.541, 10.476], [5.057, 2.26, 5.901], [9.622, 5.495, 6.28], [9.782, 2.08, 10.976], [5.531, 2.613, 10.697], [3.342, 8.028, 7.528], [1.396, 0.926, 5.173], [5.08, 5.308, 6.468], [1.079, 7.765, 11.378], [6.109, 9.193, 16.458], [7.493, 1.018, 7.564], [2.689, 0.708, 11.437], [5.977, 3.948, 9.826], [1.676, 6.366, 6.068], [1.591, 6.409, 10.665], [4.612, 9.15, 13.866], [9.937, 2.832, 9.539], [4.261, 6.503, 5.67], [3.62, 9.495, 9.67], [5.671, 7.612, 16.645], [0.707, 5.04, 6.417], [9.11, 9.299, 10.656], [0.707, 1.94, 7.445], [0.707, 1.915, 11.685], [5.08, 1.998, 7.514], [5.916, 9.567, 14.808], [8.127, 5.846, 23.238], [4.46, 8.724, 20.747], [8.089, 11.304, 21.085], [2.876, 3.259, 24.343], [6.376, 3.26, 24.345], [4.606, 11.393, 21.108], [4.625, 7.208, 24.718], [0.874, 10.308, 19.109], [1.141, 11.338, 21.022], [4.06, 1.964, 18.909], [6.28, 8.951, 19.166], [8.062, 10.058, 19.274], [-0.628, 9.982, 22.962], [8.128, 4.403, 24.767], [2.875, 9.981, 22.959], [2.874, 9.916, 18.68], [8.101, 3.392, 21.032], [2.88, 7.26, 22.759], [7.807, 3.502, 14.399], [3.973, 5.466, 15.215], [6.37, 9.98, 22.96], [8.12, 11.094, 23.245], [6.374, 7.261, 22.759], [8.121, 1.96, 24.717], [1.169, 6.165, 20.96], [-0.574, 7.587, 20.547], [4.623, 11.098, 23.248], [6.38, 4.731, 22.951], [1.125, 4.401, 24.761], [-0.689, 2.212, 20.629], [-0.689, 8.928, 18.923], [4.073, 6.511, 16.914], [8.137, 6.16, 21.147], [-0.624, 7.262, 22.758], [4.628, 5.848, 23.236], [4.624, 1.963, 24.724], [-0.628, 8.505, 24.348], [8.142, 8.628, 20.788], [2.874, 8.506, 24.348], [3.329, 9.744, 14.692], [8.12, 9.649, 24.772], [3.482, 6.576, 18.918], [8.091, 4.866, 19.651], [1.246, 8.668, 20.446], [6.316, 7.594, 20.652], [-0.626, 3.258, 24.342], [1.123, 7.206, 24.714], [2.878, 4.73, 22.949], [1.124, 1.959, 24.715], [-0.628, 2.011, 22.758], [4.616, 6.136, 21.119], [6.388, 2.23, 20.669], [6.37, 8.505, 24.349], [-0.725, 6.158, 19.112], [0.852, 4.735, 19.378], [1.123, 11.093, 23.243], [4.758, 10.307, 19.348], [2.889, 7.49, 20.641], [1.045, 10.185, 16.958], [-0.848, 3.651, 19.084], [0.94, 3.417, 20.952], [-0.864, 11.431, 19.058], [2.881, 2.011, 22.76], [1.123, 9.649, 24.77], [2.794, 2.336, 20.663], [1.542, 4.366, 17.45], [6.371, 2.011, 22.761], [-0.624, 4.731, 22.947], [4.621, 9.652, 24.777], [1.127, 5.845, 23.236], [8.124, 7.208, 24.716], [4.626, 4.405, 24.762], [3.034, 5.8, 12.859], [4.003, 2.671, 11.087], [9.771, 7.743, 16.194], [2.936, 1.686, 16.319], [4.773, 4.798, 19.58], [0.538, 3.962, 14.274], [6.427, 3.707, 19.169], [7.446, 4.179, 12.85], [2.816, 9.881, 16.561], [4.742, 3.495, 21.016], [6.51, 0.962, 19.094], [4.351, 4.478, 17.664], [4.834, 10.067, 17.133], [8.012, 0.568, 13.622], [4.658, 7.557, 13.842], [6.2, 2.347, 16.586], [2.861, 4.165, 19.674], [6.361, 6.13, 19.238], [7.547, 9.675, 17.021], [2.819, 2.914, 17.659]]}, "run_times": ["melt and quench of 2 cells with the learned potential PET-MAD, 64 runs (164 atoms): 2,175 to 7,073 s each on 4 vCPUs (AMD EPYC, Intel Xeon).", "r²SCAN relaxation, 127 runs (164 atoms): 113 to 1,420 s each on 16 vCPUs (AMD EPYC, Intel Xeon).", "HSE06 single point, 4 runs (164 atoms): 481 to 994 s each on 16 vCPUs (AMD EPYC, Intel Xeon)."]}